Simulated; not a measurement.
{"formula": "CaPdIn", "space_group": "Pnma", "property": "surface energy and work function", "of": {"face": "(0 0 1)", "termination": "Ca, with Pd at 0.44 Å beneath it as cut"}, "method": {"name": "r²SCAN on a slab", "program": "dft", "known_error": "In our r²SCAN tests, work functions were 0.2 eV too low on average and up to 0.7 (37 faces of 16 crystals), and five elements' mean surface energies within 21% of measurement; compounds' are untested."}, "notes": ["The surface stress is rough: in our test on one face of a metal, it went from 0.8 to 1.9 N/m with the mesh and the thickness.", "The cut breaks 18.7 Ca–In (3.35 to 3.37 Å), 12.4 Ca–Pd (3.10 Å) and 6.2 Pd–In (2.78 Å) bonds per nm², for the two new faces together.", "The slab is bare and stoichiometric. A learned potential (PET-OMat) chose its cut and starting positions, from which r²SCAN relaxed it. A reconstruction may have been missed, and no other thickness was tried."], "structure": {"cell": {"a": 7.318, "b": 4.395, "c": 8.444}, "sites": [["Ca", "4c", 0.0323, 0.25, 0.1786], ["Pd", "4c", 0.2697, 0.25, 0.8736], ["In", "4c", 0.1469, 0.25, 0.5623]], "relaxed_in": "r²SCAN", "starting_structure": "a calculated one from the Materials Project", "slab": {"atoms": 24, "thickness_A": 16.9, "surface_cell": {"a": 4.39, "b": 7.32, "gamma": 90.0}}}, "values": {"surface_energy_J_per_m2": 1.04, "work_function_eV": 3.03, "tensile_surface_stress_averaged_over_directions_N_per_m": 0.6, "outer_atoms_move_out_from_slab_middle_A": {"Ca": -0.07}}, "ground_state": {"method": "r²SCAN", "program": "dft", "energy_above_hull_meV_per_atom": 0, "magnetic_order": "none"}, "notes_on_the_results": {"notes": ["Another cut of this face gives 1.12 J/m²."]}, "run_times": {"this_property": ["The learned potential PET-OMat, first guess at the structure, which DFT may not use (12 atoms): 7 s on 4 vCPUs (AMD EPYC).", "The learned potential PET-OMat, screening and relaxations of candidate slabs, 3 runs (at most 112 atoms): from 36 s (1 face) to 2.5 min (13 faces) on 16 vCPUs, summing to 3.8 min.", "r²SCAN relaxation in a fixed cell, 4 runs (24 atoms, cell with vacuum, 4 steps): from 25 s to 43 s (both of those: 45 k-points) on 16 vCPUs (AMD EPYC), summing to 2.3 min.", "r²SCAN single point, 7 runs: from 20 s (12 atoms, 819 k-points) to 71 s (24 atoms, 104 k-points, cell with vacuum) on 16 vCPUs (AMD EPYC), summing to 4.3 min.", "Together these used 2.8 vCPU-hours.", "These runs were for 4 cuts of its faces together."]}}